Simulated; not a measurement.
{"formula": "CuRhSnS4", "space_group": "Imma", "property": "large polarons", "method": {"name": "r²SCAN, by Fröhlich's model and Feynman's solution of it, from the band masses, the Born charges and the vibrations at Γ", "program": "dft", "known_error": "In our tests on six simple semiconductors and halides, the electrons' coupling lay within 20% of the value that follows from measurements in five (listed by Devreese, arXiv:cond-mat/0004497) and was half of it in CuCl (whose measured phonon we took from memory), and holes, edges of d or f bands and compounds of Pb, Bi or Po weren't tested."}, "notes": ["Spin–orbit coupling is left out. Where an edge is made of the levels of Sn, other than s levels, it can change that carrier's mass severalfold, and the other values change with the mass.", "Masses are in electron masses, at the polar phonons' energy from each band edge, and α is the Fröhlich coupling. The model leaves out short-range forces, which can trap a carrier whatever its α.", "Here k is in the reciprocal vectors of the cell that is given.", "The remaining notes are on the crystal's structure and ground state.", "r²SCAN puts Cu's and Ag's filled d levels too high, so such a compound's gap is typically 0.6 to 1.1 eV too narrow, and can close."], "caution": "Some of these results are doubtful; see the notes after them.", "structure": {"cell": {"a": 7.175, "b": 7.209, "c": 10.108}, "sites": [["Cu", "4e", 0, 0.25, 0.6304], ["Rh", "4c", 0.25, 0.25, 0.25], ["Sn", "4a", 0, 0, 0], ["S", "8h", 0, 0.0265, 0.2498], ["S", "8i", 0.2487, 0.25, 0.4864]], "relaxed_in": "r²SCAN", "starting_structure": "a calculated one from the Alexandria database"}, "values": {"electron_frohlich_coupling": null, "electron_polaron_binding_meV": null, "electron_polaron_mass_m_e": null, "hole_frohlich_coupling": 0.416, "hole_polaron_binding_meV": 10, "hole_polaron_mass_m_e": 0.85, "mean_longitudinal_polar_phonon_meV": 25}, "ground_state": {"method": "r²SCAN", "program": "dft", "energy_above_hull_meV_per_atom": 0, "magnetic_order": "none"}, "notes_on_the_results": {"notes": ["ε∞ is 11.17 and ε₀ is 13.9, and 1/ε∞ − 1/ε₀, as a mean over directions, is 0.0177. The longitudinal polar modes that screen most lie between 12 and 43 meV. One mean stands for them only roughly.", "Electrons, at a point near k = (0.42, 0.52, 0): the conductivity mass is 0.45, and α uses ⟨√m⟩² = 0.45. Summed over the polar modes, α is 0.29, and with a mean phonon of 25 meV the length √(ħ/2mω) is 18.4 Å. The polaron is bound by 7.1 meV, and its mass is 0.48. None of these numbers for the electrons counts as a value, since in r²SCAN another valley at the zone-boundary point k = (0, 0, 1), or a flat stretch of the band, lies within 0.05 eV of their edge, and the model leaves that out.", "Holes, at a point near k = (0, 0, 0.29): the conductivity mass is 0.79, and α uses ⟨√m⟩² = 0.89. Summed over the polar modes, α is 0.42, and with a mean phonon of 25 meV the length √(ħ/2mω) is 13.2 Å. The polaron is bound by 10.3 meV, and its mass is 0.85. By direction and band, the masses run from about 0.42 to 1.9 or more, so one mass stands for them only roughly. Another valley at a point near k = (0.28, 0, 0), 0.11 eV further from the gap, is left out.", "With so narrow a calculated gap, ε∞ and a light band's mass can be far off, and the polarons' values with them."]}, "run_times": {"this_property": ["r²SCAN DFPT Γ-point phonons, permittivity and Born charges with their ground state (14 atoms, 108 k-points, further k-points of its own for the field's response): 1.8 min on 16 vCPUs (Intel Xeon).", "r²SCAN single point with band energies, 2 runs (14 atoms, 108 k-points): 11 s (bands at 197 k-points) and 17 s (bands at 106 k-points) on 16 vCPUs.", "r²SCAN single point with band energies, 6 runs (14 atoms, 108 k-points): from 15 s (bands at 1 k-point) to 33 s (bands at 8 k-points) on 4 vCPUs (Intel Xeon), summing to 2.2 min.", "Together these used 45 vCPU-minutes."]}}